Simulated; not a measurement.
{"formula": "SrAs2Se4", "space_group": "P1", "property": "spin–orbit splittings at the band edges", "method": {"name": "r²SCAN with spin–orbit coupling", "program": "dft", "known_error": "In our tests on 11 semiconductors with no atom heavier than tellurium, r²SCAN's split-off energies were typically 5% under the measured ones (in Carrier and Wei, arXiv:cond-mat/0403409), while its gaps are usually too narrow, and its spin splittings have had only one test against measurement (Sakano et al., arXiv:1205.3005)."}, "notes": ["The bands, and so the gap, were made self-consistent with spin–orbit coupling, with no atom moved.", "Coordinates of k are in the reciprocal axes of the conventional cell."], "caution": "The crystal's structure or ground state is in some doubt; see the notes after the results.", "values": {"r²SCAN_gap_without_the_coupling_eV": 1.09, "r²SCAN_gap_with_the_coupling_eV": 1.04, "valence_top_at": "near k = (0.1, 0.1, 0.45)", "conduction_bottom_at": "near k = (0.42, −0.21, 0.46)", "valence_spin_splitting_meV": 64, "conduction_spin_splitting_meV": 18}, "structure": {"cell": {"a": 5.863, "b": 6.089, "c": 6.121, "alpha": 104.9, "beta": 90.38, "gamma": 108.14}, "sites": [["Sr", "1a", 0, 0, 0], ["As", "1a", 0.41, 0.8552, 0.4357], ["As", "1a", 0.7546, 0.4129, 0.2772], ["Se", "1a", -0.0083, 0.8576, 0.4705], ["Se", "1a", 0.3535, 0.4349, 0.3967], ["Se", "1a", 0.4632, 0.8897, 0.0637], ["Se", "1a", 0.8084, 0.4212, 0.905]], "relaxed_in": "r²SCAN+rVV10", "starting_structure": "a calculated one from the Alexandria database"}, "ground_state": {"method": "r²SCAN+rVV10", "program": "dft", "energy_above_hull_meV_per_atom": 72, "magnetic_order": "none"}, "notes_on_the_results": {"notes": ["Without the coupling, neither edge is a threefold level that lies clear of the other bands, so no split-off energy is given.", "Spins at the valence edge: the band's two branches lie 64 meV apart. The edge lies 0.187 Å⁻¹ from the zone-boundary point k = (0, 0, 0.5), where time reversal makes them meet, and 119 meV higher than the band there. That is more than the splitting, so the edge has been moved by something else, and no linear coefficient describes it. Close to that point the band's branches part by 2αk, with α of 0.22 eV Å roughly along [2 3 −1], 0.06 roughly along [3 1 3], and next to nothing at right angles to both, which doesn't count as the edge's.", "Spins at the conduction edge: the band's two branches lie 18 meV apart, with their spins roughly along [0 1 2]. The edge is a valley away from the k-points at which time reversal makes them meet, so it has no linear coefficient. Of such points the band comes nearest to the edge at the zone-boundary point k = (0.5, 0, −0.5), 197 meV higher, near which its branches part by 2αk, with α of 0.10 eV Å roughly along [3 0 −1], 0.06 roughly along [0 2 −3], and next to nothing at right angles to both.", "The remaining notes are on the crystal's structure and ground state.", "At its size, the gap in r²SCAN+rVV10 is typically 20 to 40% too narrow, by our tests, and can be under half the real one."]}, "run_times": {"this_property": ["r²SCAN single point, 2 runs (7 atoms): 13 s (48 k-points) and 36 s (210 k-points) on 4 vCPUs (AMD EPYC).", "r²SCAN single point with band energies (7 atoms, 48 k-points, bands at 190 k-points): 16 s on 16 vCPUs (AMD EPYC).", "r²SCAN single point with band energies, 2 runs (7 atoms, 48 k-points): 22 s (bands at 45 k-points) and 29 s (bands at 59 k-points) on 4 vCPUs (AMD EPYC).", "r²SCAN+SOC single point with band energies (7 atoms, 48 k-points, with a search for the band edges over many further k-points): 73 s on 16 vCPUs (Intel Xeon).", "Together these used 30 vCPU-minutes."]}}